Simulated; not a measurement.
{"formula": "BaNi2Si", "space_group": "Pmmn", "property": "phonon-limited electrical resistivity", "method": {"name": "Harmonic phonons and their coupling to the electrons by linear response in r²SCAN, without spin–orbit coupling, and then the Boltzmann equation, whose result our own script scales to the converged plasma energy", "program": "dft", "known_error": "In our tests it gave 0.35 to 1.6 times the measured resistivities of 37 compounds, and typically 0.85 times."}, "notes": ["The mesh of phonons stands for a supercell 12 Å wide. The electrons' smearing of 0.4 eV, with which the phonons were calculated, can hide a weak charge-density wave. For the sums over the Fermi surface, the phonons and their coupling were interpolated onto a much denser mesh.", "The resistivity that is given without an axis is the inverse of the conductivity's mean over directions, the mean free path is a mean too, and the plasma energy a root mean square.", "In our tests on 20 superconductors, λ in r²SCAN was typically 1.5 times the value inferred from experiment."], "values": {"resistivity_300K_microohm_cm": 18, "resistivity_by_axis_300K_microohm_cm": {"a": 14, "b": 11, "c": 150}, "resistivity_rise_300K_percent_per_K": 0.37, "resistivity_77K_microohm_cm": 2.9, "resistivity_of_8nm_wire_along_best_of_three_axes_300K_microohm_cm": 18, "current_weighted_mean_free_path_300K_nm": 11, "drude_lifetime_300K_fs": 20, "electronic_thermal_conductivity_by_wiedemann_franz_300K_W_per_m_K": 40, "plasma_energy_eV": 3.6, "plasma_energy_by_axis_eV": {"a": 4.3, "b": 4.4, "c": 1.4}, "root_mean_square_fermi_speed_1e6_m_per_s": 0.5, "states_of_both_spins_at_fermi_level_per_eV_per_atom": 0.4, "electron_phonon_coupling_lambda": 0.23, "transport_electron_phonon_coupling": 0.22, "phonon_energy_below_which_half_of_the_transport_coupling_lies_meV": 16, "phonon_energy_below_which_half_of_the_resistivity_at_77K_lies_meV": 11}, "structure": {"origin_choice": 2, "cell": {"a": 4.028, "b": 6.523, "c": 6.021}, "sites": [["Ba", "2a", 0.25, 0.25, 0.1199], ["Ni", "4e", 0.25, 0.0653, 0.5939], ["Si", "2b", 0.25, 0.75, 0.4097]], "relaxed_in": "r²SCAN", "starting_structure": "a calculated one from the Open Quantum Materials Database"}, "ground_state": {"method": "r²SCAN", "program": "dft", "energy_above_hull_meV_per_atom": 0, "magnetic_order": "none"}, "notes_on_the_results": {"notes": ["In μΩ cm, the resistivity is 1207 times the transport coupling, λ_tr, over the square of the plasma energy in eV, times 0.95 for how fully 300 K excites the phonons, and times 0.96 for the rest: the current favours the states that scatter least, and the bands change within kT of the Fermi level. The rise with temperature and the value at 77 K are by Ziman's formula, which at 77 K lay 10 to 80% above the full Boltzmann equation in our tests.", "The wire is a square one along b, the best of three directions at right angles, whose walls scatter every electron diffusely. Wires in other directions may differ: in our two tests on cubic metals, they gave up to 7% more in NiAl, and about twice as much in ReO₃.", "The mean free path isn't scaled to the converged plasma energy, and its convergence with the mesh for the Fermi surface wasn't checked. With an eighth of the points on the mesh for the Fermi surface, the resistivity comes out 2% higher, and changes by up to 2% along single directions, and the wire's differs by 25%. The full mesh's density of states is within 3% of the converged one. The phonons' own mesh wasn't refined. At q = (0, 0.5, 0), q = (0, 0.5, 0.5), q = (0.5, 0, 0), q = (0.5, 0, 0.5), q = (0.5, 0.5, 0) and q = (0.5, 0.5, 0.5) in the reciprocal axes of the cell that is given, where a distortion would double the primitive cell, the phonons are merely interpolated, so an instability there could be missed."]}, "run_times": {"this_property": ["r²SCAN single point, 2 runs (8 atoms): 10 s (60 k-points) and 27 s (540 k-points) on 4 vCPUs (AMD EPYC).", "r²SCAN relaxation (8 atoms, 240 k-points, 3 steps): 9 s on 16 vCPUs (AMD EPYC).", "r²SCAN DFPT electron–phonon coupling with its ground state, Boltzmann resistivity and Eliashberg equations (8 atoms, 324 k-points, 12-point q-mesh, 6,144-point fine k- and q-mesh): 44 min on 60 vCPUs (AMD EPYC).", "Together these used 44 vCPU-hours."]}}